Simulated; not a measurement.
{"formula": "CaB2C2", "space_group": "I4/mcm", "property": "point defect", "of": {"defect": "interstitial B"}, "method": {"name": "r²SCAN supercell at one k-point, searched from several starting structures in PBEsol, corrected for its size, and set against HSE06's band edges", "program": "VASP 6.6.1, with our DFT code for the band edges and the permittivity, and pydefect 0.10.1 for the correction", "known_error": "This sort of defect wasn't checked systematically, but donors' levels deeper than 0.1 eV were 0.4 eV from measured ones on average, and anion vacancies' 0.6 eV; formation energies were 0.5 eV off for Schottky and Frenkel pairs, nearly all in halides, and a like calculation of neutral oxygen vacancies was 0.8 eV off."}, "notes": ["Charges from +3 to +1 were calculated, in a supercell of 80 atoms whose images lie 10.6 Å apart. There, at one mean-value k-point, away from Γ, VASP relaxed six defect structures with PBEsol, and then, with r²SCAN, the best at each charge that the defect held. A relaxation stops, often at its first step in the second functional, once it is predicted to gain under 4 meV more in the first or 8 meV in the second, and that gain is counted. One that runs out of steps may have up to 50 meV left. The size correction (after Kumagai and Oba) uses a static permittivity of 16 to 20 by axis.", "Only its likeliest places were calculated, so a lower one may have been missed. Only the nearest neighbours are listed, so longer bonds may be left out."], "caution": "Some of these results are doubtful; see the notes after them.", "structure": {"cell": {"a": 5.346, "c": 7.391}, "sites": [["Ca", "4a", 0, 0, 0.25], ["B", "8h", 0.1385, 0.6385, 0], ["C", "8h", 0.3404, 0.8404, 0]], "relaxed_in": "r²SCAN", "starting_structure": "a calculated one from the Materials Project"}, "values": {"host_band_gap_eV": 1.0, "stable_charges": [3, 1], "further_charges_may_be_stable": true, "transition_levels": [{"charges": "+3/+1", "above_valence_band_eV": 0.67, "below_conduction_band_eV": 0.33}], "formation_energy_with_fermi_level_at_valence_band_top_eV": {"+3": 1.05, "+1": 2.4}, "formation_energy_with_fermi_level_in_mid_gap_eV": 2.55, "growth_for_these_energies": {"favours_the_defect": "most", "chemical_potentials_from_elements_at_0_K_eV": {"B": -0.32}, "in_equilibrium_with": ["solid CaB₆ from the Materials Project", "solid CaB₂C₄ from our own calculations"]}, "opposite_growth": {"chemical_potentials_from_elements_at_0_K_eV": {"B": -0.72}, "in_equilibrium_with": ["solid Ca₂C₃ from our own calculations", "solid CaB₂C₄ from our own calculations"], "adds_to_formation_energy_eV": 0.4}}, "ground_state": {"method": "r²SCAN", "program": "our DFT code", "energy_above_hull_meV_per_atom": 0, "magnetic_order": "none"}, "notes_on_the_results": {"notes": ["Aligned by the mean electrostatic potential, HSE06's valence-band top lies 0.26 eV below r²SCAN's, and its conduction-band bottom 0.05 eV above r²SCAN's, whose gap is 0.68 eV with the supercell's settings. Unless it is said below, a deep level stays put while those edges move, so its depth changes by that edge's shift.", "The level (+3/+1) takes more than one electron at once (negative U), and there the charge +2 lies 0.11 eV higher by a hydrogen-like estimate. At a charge of +1 the electron has a wide orbital made of the band's own states, so that electron's energy is counted from the conduction-band bottom, and moves with it from r²SCAN to HSE06.", "At a charge of +3, it has 4 C at 1.79 Å and 4 B at 1.98 Å. At a charge of +1, it has 3 C at 1.67 to 1.73 Å and 2 B at 1.72 to 1.88 Å, and one C atom has moved 0.8 Å towards it.", "From its element at 0 K, whatever else that would form, it costs 0.32 eV less.", "No run was made at a negative charge, since the search stops where PBEsol shows no level of the defect's own for more electrons, so such a state isn't ruled out.", "No charge more negative than +1 was calculated. The defect may rearrange again to take more carriers, so which of those are stable isn't known.", "These numbers aren't settled, and are only for information. With the Fermi level at the valence-band top, the formation energy came out at 3.37 eV at a charge of 0. Counted from the valence-band top, the runs put the level (+1/0) at 0.97 eV.", "The remaining notes are on the crystal's structure and ground state.", "At its size, the gap in r²SCAN is typically 20 to 40% too narrow, by our tests, and can be under half the real one."]}, "run_times": {"this_property": ["Our DFT code, r²SCAN single point (10 atoms, 5×5×5 k-mesh): 6 s on 4 vCPUs (AMD EPYC).", "Our DFT code, HSE06 single point with band energies (10 atoms, 5×5×5 k-mesh, bands at 6 k-points): 40 s on 16 vCPUs (AMD EPYC).", "Our DFT code, r²SCAN single point with band energies (10 atoms, 6×6×6 k-mesh, bands at 4 k-points): 8 s on 4 vCPUs (AMD EPYC).", "Our DFT code, r²SCAN DFPT Γ-point phonons, permittivity and Born charges with their ground state (10 atoms, 192 k-points, 9×9×9 k-mesh for the density and further k-points of its own for the field's response): 22 s on 16 vCPUs (AMD EPYC).", "pydefect, finite-size charge corrections, 8 runs: 2 to 3 s each on 4 vCPUs (AMD EPYC), summing to 17 s.", "Its runs, timed or not, include those on the perfect crystal, and any on an element, but not those behind its hull of competing phases."]}}